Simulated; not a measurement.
{"property": "formation energy and charge levels of a defect in a 2D semiconductor or insulator", "host": "monolayer HfS₂ (1T)", "formula": "HfS2", "defect": "Si on a site of S", "symbol": "Si_S", "series": ["Atoms on a site of S, in monolayer HfS₂, with what is put in changing", "Monolayers with Si on the site of an anion, with the host changing"], "method": "Plane-wave PAW DFT in our DFT code, on a free-standing monolayer that repeats only in its plane, with no symmetry and no vibrations. r²SCAN+rVV10 made 94 rough relaxations in a cell of 36 sites at one k-point, from different sites, remade bonds, random moves and net spins, and from the lowest neutral shapes among 120 relaxations in the learned potential PET-MAD and in another. r²SCAN+rVV10 relaxed the lowest few at each charge in the main cell of 108 sites at Γ, and HSE06, which has no dispersion here, relaxed the lowest few of those, and each charge's shape at the next. r²SCAN+rVV10 also tried HSE06's lowest. rev-vdW-DF2 relaxed only r²SCAN+rVV10's lowest, or failing that HSE06's. Each of these three functionals has its own lattice, which is held. Forces were brought under 0.025 eV/Å. The charges from −2 to +2 were tried. The screened hybrid is a single point on HSE06's structure. It is r²SCAN with a share of exact exchange that follows the sheet's calculated screening, from 10% at short range to 100% at long range. Spin–orbit coupling is only in the values that name it, which are single points with any moment along the normal. Each listed charge's lowest state in the main cell was tested by our DFT code's search for lower electronic states. A charged cell is corrected to a lone defect by our own form of the dielectric-slab correction (after Komsa and others, Phys. Rev. X 4, 031044), with r²SCAN+rVV10's static polarisabilities and the far atoms' potentials.", "lab_check_and_known_error": "This kind missed its lab check for levels, sites and ionisation energies, and passed it for the type of doping. The levels were measured by tunnelling in Mo and W dichalcogenides on substrates, while these sheets are free, and are themselves uncertain by 0.1 to 0.35 eV. With spin–orbit shifts added, HSE06's one-electron levels missed 21 measured depths by 0.30 eV on average (14% of the gap, against a mark of 10%), mostly by being shallower, and ordered 87% of clearly different pairs rightly. Its charge transition levels missed 12 by 0.29 eV (15%), the screened hybrid's by 0.27 (14%), and both ordered only 55% rightly. HSE06 had the measured type of doping in 24 of 26 cases, and the site, shape or spin in 10 of 14, some of them measured on thicker crystals, and two hosts' ionisation energies missed by 3% on average. Before doubtful measurements were set aside those were 25 of 29, 10 of 15 and, for three hosts, 6%. No formation energy was checked against a measurement. In r²SCAN+rVV10, and mostly in Mo and W dichalcogenides, a cell about twice as large moved formation energies and levels by 0.02 eV on average (under 1% of the mean energy or gap), though a shallow carrier's can move by 0.2. In that functional VASP repeated 49 formation energies to 0.02 eV on average (0.7% of their mean size), and 99 levels to under 0.01 eV (0.3% of the gap). In 59 cases from across this kind, a search with three times the starts found an HSE06 state that was over 0.1 eV lower (4% of a typical gap) at 10 of 195 charges, by up to 0.85 eV, though at none in a Mo or W dichalcogenide.", "definitions": "A defect counts as named while its guests stay near their sites and no other atom leaves its own by most of a bond. Other defects of the same atoms, such as swaps, weren't searched in full. Charge transition levels are thermodynamic, between the lowest shapes and spins found at each charge, and include the weakly screened energy of charging a sheet in vacuum. Of the band gaps, only the screened hybrid's and G₀W₀'s have that energy too, so a level just beyond another method's edge (a negative depth) can be inside a free sheet's gap. The screened hybrid's depths can be a few tenths of an eV too large, as its gap is mostly wider than G₀W₀'s and lacks spin–orbit coupling. A substrate or a dielectric would narrow the gap, and make donors and acceptors shallower. A carrier spreads over the cell if its mean weight on the outer half of the atoms is over 60% of that on all. A charge that is only such a carrier isn't counted, and a method that doesn't hold a charge has no value for its levels. A defect that is positive at mid-gap acts as a donor, and one that is negative as an acceptor, while a neutral one may still be a deep trap. There two charges are given where a level lies within 0.1 eV, and a neutral defect's spread carrier counts as given up. The screening length is 2π times the in-plane polarisability. One-electron levels are Kohn–Sham eigenvalues above that method's valence band, aligned by the far atoms with no charge correction. They're among the ten bands on either side of the last filled one, less those that spread over the cell. Without spin or spin–orbit coupling each holds two electrons. HSE06's solid reservoirs have r²SCAN+rVV10's cells, which are scaled to its own minimum unless they hold layers, chains or molecules. In a limit that is rich in one of the host's elements, the monolayer sets the other's, and no further compound is considered. A method in which the monolayer is unstable against its elements has no such limits. Heights count from the bent sheet, and nearest atoms are in Å from the defect's middle, with z along the normal. Moments are Hirshfeld's. A small v is a vacancy.", "notes": ["Si_S(+1) is counted, in r²SCAN+rVV10 and the runs that start from it, with another shape. There: One Si lies 0.67 Å beyond the sheet's outer plane of atoms, bridging two atoms, with 2 S at 2.33 Å and 1 Hf at 2.76 Å. A site of S is empty, and around it Hf–Hf is 3.94 (×2) and 4.00 Å, against 3.63 Å in the perfect sheet. The sheet bends by 0.4 Å across the cell.", "Si_S(0) is counted, in r²SCAN+rVV10 and the runs that start from it, with a net spin of 2 μB and another shape. There: One Si lies 0.19 Å outwards and 0.08 Å sideways from a site of S, with 3 Hf at 2.70 and 2.74 (×2) Å.", "The charge +3 wasn't tried, and may be stable too.", "In HSE06 the charge -2 is stable over less than 0.15 eV, which is within the method's error."], "host_values": {"lattice_constants_Å": {"HSE06": [3.649], "r²SCAN+rVV10": [3.633], "rev-vdW-DF2": [3.629]}, "bonds_in_HSE06_Å": {"Hf–S": [2.55]}, "band_gap_eV": {"HSE06": 2.18, "screened hybrid": 3.05, "r²SCAN+rVV10": 1.63, "rev-vdW-DF2": 1.22, "r²SCAN+rVV10 with spin–orbit coupling": 1.56, "G₀W₀ from r²SCAN, on HSE06's structure": 3.04}, "valence_band_from_the_vacuum_eV": {"HSE06": -7.06, "screened hybrid": -7.5, "r²SCAN+rVV10": -6.71, "rev-vdW-DF2": -6.52, "r²SCAN+rVV10 with spin–orbit coupling": -6.64}, "static_screening_length_in_r²SCAN+rVV10_Å": 101.8, "carriers_trapped_by_the_perfect_sheet": {"about": "In the same cells and methods, the sheet with no defect was searched for a pair of holes or of electrons that traps itself, from joined atoms and broken bonds, and in HSE06 for a single carrier, from a few distortions. A positive depth means that they are lower trapped than in the band, and a negative one that the state is metastable. No barrier to trapping was calculated, and none of this was checked against a measurement.", "states": [{"carriers": "two holes", "structure_in_HSE06": "Of the host's atoms, these have drawn together: S–S from 3.65 to 2.09 Å. Of the host's atoms, these have drawn apart: Hf–S from 2.55 to 3.66 Å (×2). The sheet bends by 0.2 Å across the cell.", "transition": "(+2/0)", "above_the_valence_band_eV": {"HSE06": -0.27, "screened hybrid": 0.06, "r²SCAN+rVV10": -0.7}}]}, "formation_energy_eV_per_formula_unit": {"HSE06": -5.32, "r²SCAN+rVV10": -5.21, "rev-vdW-DF2": -4.72}}, "formation_energy_when_neutral_eV": {"caution": "Some of these results are doubtful; see the notes after them.", "from diamond-structure Si and α-S": {"HSE06": 5.26, "r²SCAN+rVV10": 5.32, "rev-vdW-DF2": 4.91}, "on the two limits": "They are lower bounds, since a guest's own compounds with the host's elements may form first, which can raise them by several eV.", "Hf-rich, with Si from diamond-structure Si": {"HSE06": 2.6, "r²SCAN+rVV10": 2.72, "rev-vdW-DF2": 2.55}, "S-rich, with Si from diamond-structure Si": {"HSE06": 5.26, "r²SCAN+rVV10": 5.32, "rev-vdW-DF2": 4.91}, "notes_on_the_results": {"caution": ["At the charge 0, r²SCAN+rVV10 has another shape or spin than HSE06, and rev-vdW-DF2 starts from that."]}}, "charge_with_the_Fermi_level_at_mid_gap": {"HSE06": "+2", "screened hybrid": "+2", "r²SCAN+rVV10": "+2", "rev-vdW-DF2": "+2 or +1"}, "charges_stable_within_the_gap": {"HSE06": [2, 0, -1, -2], "screened hybrid": [2, 0, -1, -2]}, "charge_transition_levels": [{"transition": "(+2/+1)", "caution": "Some of these results are doubtful; see the notes after them.", "from_the_vacuum_eV": {"HSE06": -5.49, "screened hybrid": -5.46, "r²SCAN+rVV10": -5.66, "rev-vdW-DF2": -5.86, "r²SCAN+rVV10 with spin–orbit coupling": -5.65}, "above_the_valence_band_eV": {"HSE06": 1.57, "screened hybrid": 2.03, "r²SCAN+rVV10": 1.05, "rev-vdW-DF2": 0.66, "r²SCAN+rVV10 with spin–orbit coupling": 0.99}, "below_the_conduction_band_eV": {"HSE06": 0.62, "screened hybrid": 1.02, "r²SCAN+rVV10": 0.57, "rev-vdW-DF2": 0.57, "r²SCAN+rVV10 with spin–orbit coupling": 0.57}, "notes_on_the_results": {"caution": ["A carrier spreads over the cell, so this is a shallow, band-like level whose depth is mostly set by the cell's size, above all in the screened hybrid. In r²SCAN+rVV10 it moves by +0.04 eV from Γ to the zone's boundary. At the charge +1, r²SCAN+rVV10 has another shape or spin than HSE06, and rev-vdW-DF2 starts from that. In HSE06 the charge +1 is never the lowest (negative U)."]}}, {"transition": "(+1/0)", "caution": "Some of these results are doubtful; see the notes after them.", "from_the_vacuum_eV": {"HSE06": -5.57, "screened hybrid": -5.7, "r²SCAN+rVV10": -5.49, "rev-vdW-DF2": -5.25, "r²SCAN+rVV10 with spin–orbit coupling": -5.51}, "above_the_valence_band_eV": {"HSE06": 1.49, "screened hybrid": 1.79, "r²SCAN+rVV10": 1.22, "rev-vdW-DF2": 1.27, "r²SCAN+rVV10 with spin–orbit coupling": 1.13}, "below_the_conduction_band_eV": {"HSE06": 0.7, "screened hybrid": 1.26, "r²SCAN+rVV10": 0.41, "rev-vdW-DF2": -0.05, "r²SCAN+rVV10 with spin–orbit coupling": 0.43}, "notes_on_the_results": {"caution": ["A carrier spreads over the cell at one of the two charges, so this value depends on the cell's size. In r²SCAN+rVV10 it moves by -0.18 eV from Γ to the zone's boundary. At the charge +1, r²SCAN+rVV10 has another shape or spin than HSE06, and rev-vdW-DF2 starts from that. At the charge 0, r²SCAN+rVV10 has another shape or spin than HSE06, and rev-vdW-DF2 starts from that. In HSE06 the charge +1 is never the lowest (negative U)."]}}, {"transition": "(0/-1)", "caution": "Some of these results are doubtful; see the notes after them.", "from_the_vacuum_eV": {"HSE06": -5.29, "screened hybrid": -5.46, "r²SCAN+rVV10": -5.41, "rev-vdW-DF2": -5.49, "r²SCAN+rVV10 with spin–orbit coupling": -5.41}, "above_the_valence_band_eV": {"HSE06": 1.77, "screened hybrid": 2.04, "r²SCAN+rVV10": 1.3, "rev-vdW-DF2": 1.03, "r²SCAN+rVV10 with spin–orbit coupling": 1.23}, "below_the_conduction_band_eV": {"HSE06": 0.42, "screened hybrid": 1.02, "r²SCAN+rVV10": 0.33, "rev-vdW-DF2": 0.19, "r²SCAN+rVV10 with spin–orbit coupling": 0.33}, "notes_on_the_results": {"caution": ["At the charge 0, r²SCAN+rVV10 has another shape or spin than HSE06, and rev-vdW-DF2 starts from that."]}}, {"transition": "(-1/-2)", "from_the_vacuum_eV": {"HSE06": -4.95, "screened hybrid": -4.98, "r²SCAN+rVV10": -4.98, "rev-vdW-DF2": -5.11, "r²SCAN+rVV10 with spin–orbit coupling": -4.97}, "above_the_valence_band_eV": {"HSE06": 2.1, "screened hybrid": 2.51, "r²SCAN+rVV10": 1.73, "rev-vdW-DF2": 1.41, "r²SCAN+rVV10 with spin–orbit coupling": 1.67}, "below_the_conduction_band_eV": {"HSE06": 0.08, "screened hybrid": 0.54, "r²SCAN+rVV10": -0.11, "rev-vdW-DF2": -0.19, "r²SCAN+rVV10 with spin–orbit coupling": -0.11}}, {"transition": "(+2/0)", "caution": "Some of these results are doubtful; see the notes after them.", "from_the_vacuum_eV": {"HSE06": -5.53, "screened hybrid": -5.58, "r²SCAN+rVV10": -5.57, "rev-vdW-DF2": -5.56, "r²SCAN+rVV10 with spin–orbit coupling": -5.58}, "above_the_valence_band_eV": {"HSE06": 1.53, "screened hybrid": 1.91, "r²SCAN+rVV10": 1.13, "rev-vdW-DF2": 0.96, "r²SCAN+rVV10 with spin–orbit coupling": 1.06}, "below_the_conduction_band_eV": {"HSE06": 0.66, "screened hybrid": 1.14, "r²SCAN+rVV10": 0.49, "rev-vdW-DF2": 0.26, "r²SCAN+rVV10 with spin–orbit coupling": 0.5}, "notes_on_the_results": {"caution": ["At the charge 0, r²SCAN+rVV10 has another shape or spin than HSE06, and rev-vdW-DF2 starts from that."]}}], "agreement_of_the_methods": "HSE06, r²SCAN+rVV10 and rev-vdW-DF2 agree on the sign of the formation energy from the elements, and span 0.41 eV, or 8% of the largest. HSE06, screened hybrid, r²SCAN+rVV10 and rev-vdW-DF2 agree on its charge at mid-gap, though a level lies close to there. From the vacuum, the 4 functionals' (+2/+1) levels span 0.40 eV, or 18% of HSE06's gap. From the vacuum, the 4 functionals' (+1/0) levels span 0.45 eV, or 21% of HSE06's gap. From the vacuum, the 4 functionals' (0/-1) levels span 0.20 eV, or 9% of HSE06's gap. From the vacuum, the 4 functionals' (-1/-2) levels span 0.16 eV, or 7% of HSE06's gap. From the vacuum, the 4 functionals' (+2/0) levels span 0.05 eV, or 2% of HSE06's gap.", "states": [{"charge": 2, "method": "HSE06", "net_spin_μB": 0, "structure": "One Si lies 0.68 Å beyond the sheet's outer plane of atoms, bridging two atoms, with 2 S at 2.33 Å and 1 Hf at 2.77 Å. A site of S is empty, and around it Hf–Hf is 3.94 (×2) and 4.02 Å, against 3.65 Å in the perfect sheet. The sheet bends by 0.4 Å across the cell.", "Bader_charges_e": ["Si +0.54"], "one_electron_levels_in_the_gap_eV": {"HSE06": ["0.91: filled, 41% on Si, 31% on Hf, 28% on S"], "r²SCAN+rVV10 with spin–orbit coupling": ["0.71 (×2): filled"]}, "charge_correction_eV": 1.92, "nearest_atoms": ["Si -0.66 0.38 1.75", "S -1.14 2.53 0.99", "S -2.76 -0.28 0.99", "Hf -1.26 0.73 -0.94", "Hf 0.65 -2.69 -0.47", "Hf 2.66 0.79 -0.47", "S 2.37 -3.44 1.20", "S 4.16 -0.33 1.20", "S 2.40 2.66 1.16", "S -1.10 -3.41 1.16", "S 2.46 -1.42 -1.66"], "next_states_found": [{"higher_by_eV": {"HSE06": 0.03}, "net_spin_μB": 0, "structure": "One Si lies 0.75 Å beyond the sheet's outer plane of atoms, bridging two atoms, with 2 S at 2.34 Å and 2 Hf at 3.12 Å. A site of S is empty, and around it Hf–Hf is 3.74 and 3.98 (×2) Å, against 3.65 Å in the perfect sheet. The sheet bends by 0.3 Å across the cell."}]}, {"charge": 1, "method": "HSE06", "net_spin_μB": 1, "structure": "One Si lies 0.73 Å beyond the sheet's outer plane of atoms, bridging two atoms, with 2 S at 2.34 Å and 2 Hf at 3.08 Å. A site of S is empty, and around it Hf–Hf is 3.72 and 3.98 (×2) Å, against 3.65 Å in the perfect sheet. The sheet bends by 0.3 Å across the cell.", "largest_moments_μB": ["Hf 0.06", "Hf 0.05", "Hf 0.05", "Hf 0.05"], "Bader_charges_e": ["Si +0.47"], "electrons_spread_over_the_cell": 1, "one_electron_levels_in_the_gap_eV": {"HSE06": ["0.79: up, filled, 43% on Si, 29% on Hf, 28% on S", "0.81: down, filled, 43% on Si, 29% on Hf, 28% on S"], "r²SCAN+rVV10 with spin–orbit coupling": ["0.66 (×2): filled"]}, "charge_correction_eV": 0.51, "nearest_atoms": ["Si -0.69 -0.40 1.90", "S -1.12 -2.59 1.22", "S -2.81 0.32 1.22", "Hf -1.22 1.44 -0.50", "Hf 0.63 -1.78 -0.50", "Hf 2.75 1.59 -0.37", "S 2.35 -2.62 1.19", "S -1.10 3.35 1.19", "Hf -3.02 -1.74 -0.35", "S 4.23 0.44 1.26", "S 2.50 3.45 1.26", "S 2.50 -0.59 -1.63", "S 0.74 2.46 -1.63", "S -1.21 -0.70 -1.85"], "next_states_found": [{"higher_by_eV": {"HSE06": 0.01}, "net_spin_μB": 1, "structure": "One Si lies 0.70 Å beyond the sheet's outer plane of atoms, bridging two atoms, with 2 S at 2.33 Å and 1 Hf at 2.76 Å. A site of S is empty, and around it Hf–Hf is 3.95 (×2) and 4.03 Å, against 3.65 Å in the perfect sheet. The sheet bends by 0.3 Å across the cell."}, {"higher_by_eV": {"HSE06": 0.06}, "net_spin_μB": 1, "structure": "One Si lies 0.54 Å outwards and 1.14 Å sideways from a site of S, with 1 S at 2.30 Å and 2 Hf at 2.81 and 2.93 Å. From it, that site's other neighbours are 1 Hf at 4.02 Å. The sheet bends by 0.3 Å across the cell."}]}, {"charge": 0, "method": "HSE06", "net_spin_μB": 0, "structure": "One S lies 0.23 Å outwards and 1.04 Å sideways from a site of S, with 1 Si at 2.23 Å and 2 Hf at 2.54 and 2.66 Å. From it, that site's other neighbours are 1 Hf at 3.79 Å. One Si lies 0.19 Å outwards and 0.40 Å sideways from a site of S, with 1 S at 2.23 Å and 3 Hf at 2.62, 2.70 and 2.79 Å. Those two sites are 3.65 Å apart, in one plane of atoms. The sheet bends by 0.3 Å across the cell.", "Bader_charges_e": ["S -1.24", "Si -0.33"], "one_electron_levels_in_the_gap_eV": {"HSE06": ["0.77: filled, 39% on Si, 33% on Hf, 28% on S", "1.00: filled, 38% on Si, 32% on Hf, 29% on S"], "r²SCAN+rVV10 with spin–orbit coupling": ["0.13: filled", "0.32: filled", "0.62: filled", "0.81: filled", "1.34: empty", "1.38: empty"]}, "nearest_atoms": ["S -0.58 -0.95 1.49", "Si 0.58 0.95 1.47", "Hf 2.49 2.16 0.15", "Hf 0.92 -0.79 -0.55", "Hf -2.75 -0.70 -0.02", "Hf -1.01 2.37 -0.33", "Hf -0.95 -4.27 -0.31", "S -2.81 1.44 1.29", "S 2.61 -1.94 1.13", "S -2.74 -2.89 -1.35", "S -1.12 0.22 -1.74", "S -4.51 -1.83 1.45", "S -2.65 -5.04 1.39", "S 2.55 4.36 1.49", "S 0.84 -5.03 1.24", "S 4.46 1.12 1.44", "S 0.92 3.39 -1.49", "S -1.07 4.39 1.27", "S 2.80 0.34 -1.62", "S 0.78 -3.05 -1.68"], "next_states_found": [{"higher_by_eV": {"HSE06": 0.09}, "net_spin_μB": 2, "structure": "One Si lies 0.21 Å outwards and 0.09 Å sideways from a site of S, with 3 Hf at 2.71 and 2.75 (×2) Å."}, {"higher_by_eV": {"HSE06": 0.24}, "net_spin_μB": 0, "structure": "One Si lies 0.19 Å outwards and 0.08 Å sideways from a site of S, with 3 Hf at 2.71 and 2.74 (×2) Å. Its moments are opposed (a broken-symmetry state), so this isn't a true gap between multiplets."}]}, {"charge": -1, "method": "HSE06", "net_spin_μB": 1, "structure": "One Si lies 0.22 Å outwards from a site of S, with 3 Hf at 2.58, 2.63 and 2.69 Å.", "largest_moments_μB": ["Si 0.53", "Hf 0.13", "Hf 0.07", "Hf 0.07", "S 0.07"], "Bader_charges_e": ["Si -0.93"], "one_electron_levels_in_the_gap_eV": {"HSE06": ["0.54: up, filled, 44% on Si, 35% on S, 21% on Hf", "0.81: up, filled, 40% on Si, 31% on S, 29% on Hf", "0.88: up, filled, 40% on Si, 31% on S, 29% on Hf", "0.99 (×2): down, filled, 40% on Si, 31% on Hf, 29% on S", "1.93: down, empty, 42% on Hf, 30% on S, 28% on Si"], "r²SCAN+rVV10 with spin–orbit coupling": ["0.28: filled", "0.73 (×2): filled", "0.81 (×2): filled", "1.30: empty"]}, "charge_correction_eV": 0.46, "nearest_atoms": ["Si 0.00 0.00 1.70", "Hf 0.04 -2.07 0.17", "Hf -1.78 1.05 0.08", "Hf 1.80 1.01 -0.02", "S -1.78 -1.07 -1.31", "S 1.84 -1.12 -1.40", "S -0.01 2.12 -1.44", "S 1.85 3.15 1.43", "S 3.69 0.01 1.43", "S -1.80 3.21 1.47", "S -3.69 0.01 1.49", "S -1.84 -3.21 1.53", "S 1.92 -3.20 1.52"]}, {"charge": -2, "method": "HSE06", "net_spin_μB": 0, "structure": "One Si lies 0.27 Å outwards from a site of S, with 3 Hf at 2.55 Å.", "Bader_charges_e": ["Si -1.16"], "one_electron_levels_in_the_gap_eV": {"HSE06": ["1.01: filled, 40% on Si, 34% on Hf, 26% on S", "1.06 (×2): filled, 40% on Si, 34% on Hf, 25% on S"], "r²SCAN+rVV10 with spin–orbit coupling": ["0.76 (×2): filled", "0.83 (×2): filled", "0.89 (×2): filled"]}, "charge_correction_eV": 1.9, "nearest_atoms": ["Si 0.00 0.00 1.80", "Hf 0.00 -1.99 0.21", "Hf -1.73 1.00 0.22", "Hf 1.73 1.00 0.21", "S 0.00 2.12 -1.31", "S -1.84 -1.06 -1.31", "S 1.84 -1.06 -1.32", "S 1.87 -3.22 1.53", "S 3.73 -0.01 1.53", "S 1.85 3.24 1.53", "S -1.88 -3.22 1.53", "S -1.85 3.24 1.54", "S -3.73 -0.01 1.53"]}], "lowest_neutral_shapes_of_the_search": [{"method": "r²SCAN+rVV10, roughly, in the small cell", "above_the_lowest_eV": 0.0, "net_spin_μB": 2, "structure": "One Si lies 0.21 Å outwards and 0.07 Å sideways from a site of S, with 3 Hf at 2.71 and 2.76 (×2) Å."}, {"method": "r²SCAN+rVV10, roughly, in the small cell", "above_the_lowest_eV": 0.15, "net_spin_μB": 0, "structure": "One S lies 0.24 Å outwards and 1.02 Å sideways from a site of S, with 1 Si at 2.25 Å and 2 Hf at 2.53 and 2.67 Å. From it, that site's other neighbours are 1 Hf at 3.74 Å. One Si lies 0.22 Å outwards and 0.38 Å sideways from a site of S, with 1 S at 2.25 Å and 3 Hf at 2.67, 2.70 and 2.78 Å. Those two sites are 3.62 Å apart, in one plane of atoms."}, {"method": "r²SCAN+rVV10, roughly, in the small cell", "above_the_lowest_eV": 0.3, "net_spin_μB": 0, "structure": "One Si lies 0.41 Å outwards and 1.13 Å sideways from a site of S, with 1 S at 2.30 Å and 2 Hf at 2.69 and 2.74 Å. From it, that site's other neighbours are 1 Hf at 3.91 Å."}, {"method": "r²SCAN+rVV10, roughly, in the small cell", "above_the_lowest_eV": 0.4, "net_spin_μB": 0, "structure": "One Si lies 0.19 Å inwards and 0.38 Å sideways from a site of S, with 3 Hf at 2.58 (×2) and 2.79 Å."}], "run_times": ["r²SCAN+rVV10 single point in our DFT code (36 atoms): 14 s on 4 vCPUs (AMD EPYC).", "r²SCAN+rVV10 rough relaxations of the search, up to eight in turn, in our DFT code, 19 runs (36 atoms): 41 to 1,425 s each on 4 vCPUs (AMD EPYC, Intel Xeon).", "relaxations with a learned potential, and not DFT (36 atoms): 7 s on one shared H100.", "relaxations with the learned potential PET-MAD, and not DFT (36 atoms): 89 s on 16 vCPUs (AMD EPYC).", "r²SCAN+rVV10 single point in our DFT code, 7 runs (108 atoms): 35 to 236 s each on 16 vCPUs (AMD EPYC, Intel Xeon).", "r²SCAN+rVV10 relaxation in our DFT code, 14 runs (108 atoms): 65 to 544 s each on 16 vCPUs (AMD EPYC, Intel Xeon).", "HSE06 single point in our DFT code (108 atoms): 17 s on one H200.", "HSE06 relaxation in our DFT code, 18 runs (108 atoms): 12 to 57 s each on one H200.", "HSE06 search for a lower electronic state in our DFT code, 5 runs (108 atoms): 32 to 50 s each on one H200.", "HSE06 search for a lower electronic state in our DFT code, 3 runs (108 atoms): 2,726 to 4,163 s each on 16 vCPUs (AMD EPYC 9755, Intel Xeon).", "r²SCAN+rVV10 search for a lower electronic state in our DFT code, 7 runs (108 atoms): 299 to 620 s each on 16 vCPUs (AMD EPYC, Intel Xeon).", "screened hybrid single point in our DFT code (108 atoms): 38 s on one H200.", "screened hybrid single point with a search for a lower electronic state in our DFT code, 5 runs (108 atoms): 44 to 135 s each on one H200.", "rev-vdW-DF2 single point in our DFT code (108 atoms): 30 s on 16 vCPUs (AMD EPYC).", "rev-vdW-DF2 relaxation with a search for a lower electronic state in our DFT code, 5 runs (108 atoms): 56 to 711 s each on 16 vCPUs (AMD EPYC, Intel Xeon).", "r²SCAN+rVV10 spin–orbit single point in our DFT code (108 atoms): 22 s on one H100.", "r²SCAN+rVV10 spin–orbit single point with a search for a lower electronic state in our DFT code, 5 runs (108 atoms): 18 to 46 s each on one H200."]}